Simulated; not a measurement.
{"material": "amorphous Ag₁₉Se₈₁", "nominal_atomic_percent": {"Ag": 19.0, "Se": 81.0}, "how_its_cells_were_made": "The learned potential PET-MAD-S 1.6 cooled 6 melts of about 100 atoms (starting temperature 700 to 800 K) at 5.4 to 6.2 K/ps, under 1 GPa and with its pressure corrected to DFT's, to 45% of their starting temperature, and then to 300 K in a few ps. VASP, in r²SCAN+rVV10 without spin, then relaxed each glass's atoms and volume at 0 K. The melts were cooled under a load, which was chosen to bring six trial glasses near their measured densities. So fast a quench leaves more disorder than a real glass has, and the composition may really crystallise or unmix.", "cell": "Number 4 of 6. One cell's values scatter about the glass's.", "atoms_in_the_cell": {"Ag": 18, "Se": 79}, "structure": {"method": "A learned potential's quench, last relaxed in r²SCAN+rVV10 by our DFT code.", "cubic_cell_side_angstrom": 13.588, "positions_angstrom": {"Ag": [[6.55, 9.2, 5.76], [10.37, 2.38, 13.19], [10.81, 6.66, 3.9], [4.14, 0.57, 9.99], [6.89, 6.75, 11.76], [5.16, 6.35, 5.69], [1.74, 12.6, 0.93], [10.62, 5.61, 9.71], [6.71, 0.81, 11.85], [9.78, 8.31, 7.69], [2.64, 10.03, 6.37], [11.69, 2.76, 3.77], [0.3, 9.72, 9.76], [2.98, 10.16, 11.5], [7.73, 2.24, 7.04], [0.33, 1.19, 6.86], [0.6, 8.95, 1.97], [3.56, 1.73, 5.84]], "Se": [[13.25, 10.93, 7.37], [7.08, 11.64, 9.32], [12.58, 12.55, 3.42], [5.64, 12.91, 1.99], [12.13, 4.86, 7.49], [5.34, 3.7, 9.44], [4.24, 8.76, 4.75], [5.18, 13.01, 6.24], [12.97, 7.25, 10.39], [4.04, 1.57, 12.44], [6.66, 1.33, 1.04], [5.98, 8.9, 13.02], [8.13, 7.04, 3.99], [2.5, 1.62, 1.87], [12.35, 7.43, 0.5], [9.32, 0.38, 9.57], [6.98, 0.42, 4.83], [9.22, 10.81, 2.63], [6.87, 7.99, 1.65], [1.36, 13.58, 11.57], [9.89, 9.72, 10.94], [12.64, 10.79, 11.92], [9.37, 0.21, 11.86], [2.49, 3.31, 12.1], [2.45, 4.4, 8.19], [11.38, 5.51, 1.51], [12.6, 8.15, 4.99], [13.06, 2.59, 10.14], [11.68, 3.84, 11.47], [12.78, 13.43, 1.17], [2.47, 2.03, 8.22], [7.25, 3.17, 10.72], [8.03, 9.26, 9.61], [12.64, 13.2, 11.48], [12.49, 2.19, 1.27], [4.27, 12.33, 0.22], [5.54, 2.32, 4.16], [1.61, 0.96, 4.04], [8.65, 5.85, 7.73], [5.27, 6.03, 9.77], [10.52, 13.15, 6.27], [1.22, 5.12, 1.77], [3.57, 5.46, 12.29], [0.45, 2.87, 4.78], [8.53, 11.93, 6.35], [10.69, 4.47, 5.63], [3.05, 4.8, 5.96], [9.3, 1.68, 3.7], [6.02, 0.47, 8.19], [1.96, 6.85, 3.17], [3.16, 3.8, 2.33], [9.2, 9.34, 13.15], [11.61, 12.41, 8.26], [0.3, 6.68, 12.42], [1.44, 12.34, 6.78], [0.96, 6.56, 5.29], [6.06, 11.92, 11.38], [3.69, 8.44, 13.25], [9.46, 6.45, 11.99], [8.37, 4.72, 3.65], [4.06, 10.12, 2.74], [4.26, 8.97, 9.5], [2.33, 12.14, 9.98], [5.08, 10.48, 7.79], [9.29, 4.97, 0.19], [8.91, 11.58, 0.44], [6.7, 4.02, 5.31], [5.55, 5.0, 13.49], [9.01, 9.75, 5.58], [0.95, 10.35, 13.22], [1.9, 10.92, 3.19], [12.27, 7.7, 7.29], [11.9, 2.41, 8.07], [2.25, 8.37, 8.44], [5.32, 6.22, 1.93], [11.58, 10.54, 2.78], [8.96, 0.95, 1.49], [9.13, 2.77, 9.19], [6.58, 6.95, 7.88]]}}, "density": {"method": "The volume that VASP's r²SCAN+rVV10 gave after the learned potential's quench.", "known_error": "It was about 4% under the measured density in 32 chalcogenide glasses and films.", "g_per_cm3": 5.41}, "thermal_conductivity": {"method": "Calculated by the harmonic theory of Allen and Feldman, in r²SCAN+rVV10 without spin, by our plane-wave PAW DFT code. That relaxed the cell's atoms again at its volume, to 0.003 eV/Å, and found its force constants by perturbation theory, at 420 eV and Γ. They were interpolated to 4×4×4 wavevectors. The long-ranged forces of the Born charges are left out in this cell, where the filled and empty levels at that k-point, which may be a defect's, lie within 0.5 eV, and the levels there are smeared by 0.05 eV. A mode's diffusivity sums its couplings to the others by the heat flux, and we gave that sum's delta function a Gaussian's standard deviation of 0.34 meV, which is four spacings of the lower half of the modes. The modes have Bose–Einstein statistics, and the structure is frozen at every temperature. Anharmonicity, the long free paths of sound waves, any electrons' heat and a film's interfaces are left out.", "known_error": "It usually reads low, and it failed its check on changes. For about 35 chalcogenide glasses and films at room temperature, it gave a median of about 0.75 of the measured value, and 0.6 to 1.15 for eight in ten. Most bulk selenides read about 0.7, as did Ge₂Sb₂Te₅, the best-measured film, while one laboratory's films and two Te-rich glasses mostly read high. It followed the changes among bulk Ge–Ga–Se glasses, but among like tellurides it did worse than assuming none. Other temperatures are unchecked, and many such glasses soften or crystallise below 600 K.", "at_300_k_w_per_m_k": 0.188, "along_x_y_and_z_at_300_k_w_per_m_k": [0.182, 0.194, 0.187], "by_temperature_w_per_m_k": {"100 K": 0.173, "150 K": 0.182, "200 K": 0.185, "250 K": 0.187, "300 K": 0.188, "400 K": 0.189, "500 K": 0.189, "600 K": 0.189}}, "run_times": ["r²SCAN+rVV10 relaxation, perturbation theory and Allen–Feldman sums in our DFT code (97 atoms): 3,204 s on 16 vCPUs (AMD EPYC)."]}